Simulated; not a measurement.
{"formula": "Cs4NaCe3Se8", "space_group": "R-3m", "property": "Bader charges", "method": {"name": "r²SCAN+rVV10, with Bader's analysis of the density", "program": "our DFT code", "known_error": "In our tests on over 100 crystals, our DFT code's and VASP's mean charges of an element differed by 0.01 e in the median, and by about 0.3 e at most, in perchlorates, where our DFT code's match a calculation with all the electrons."}, "notes": ["A Bader charge is not an oxidation state: in a salt it's usually smaller, and in an alloy it also counts how the atoms share the space.", "Our own script averages the atoms' charges, and gives any maximum of the density on a bond between two like atoms of a non-metal or metalloid to those atoms.", "Electrons between the atoms, as in an electride, count as an atom's unless the density has a maximum there.", "The remaining notes are on the crystal's structure and ground state.", "r²SCAN leaves the 4f electron of trivalent Ce at the Fermi level, which can make an insulator a metal. A partly filled 4f shell has several states in r²SCAN, and a calculation can end in one that is up to 0.1 eV per atom above the lowest.", "r²SCAN+rVV10 can give a metal moments that are too large, or that the real one lacks, and can choose the wrong order."], "caution": "The crystal's structure or ground state is in some doubt; see the notes after the results.", "structure": {"cell": {"a": 8.677, "c": 24.764}, "sites": [["Cs", "3a", 0, 0, 0], ["Cs", "9e", 0.5, 0, 0], ["Na", "3b", 0, 0, 0.5], ["Ce", "9d", 0.5, 0, 0.5], ["Se", "6c", 0, 0, 0.23], ["Se", "18h", 0.1585, 0.8415, 0.1047]], "relaxed_in": "r²SCAN+rVV10", "starting_structure": "a calculated one from the Alexandria database"}, "values": {"mean_charges_e": {"Cs": 0.77, "Na": 0.86, "Ce": 1.87, "Se": -1.19}, "mean_basin_volumes_Å3": {"Cs": 38.3, "Na": 9.8, "Ce": 20.4, "Se": 39.3}}, "ground_state": {"method": "r²SCAN+rVV10", "program": "our DFT code", "energy_above_hull_meV_per_atom": 17, "magnetic_order": "ferromagnetic", "kind_of_order_is_decided_in_this_method": false}, "notes_on_the_results": {"notes": ["The remaining notes are on the crystal's structure and ground state.", "The magnetic order is undecided, since the lowest states are too close to rank with confidence.", "The ground state's Fermi level lies less than 0.1 eV above a gap of about 0.6 eV, with 1 electron between them for every 16 atoms, and less than 0.1 eV below a gap of about 0.4 eV, with 2 holes between them for every 16 atoms."]}, "run_times": {"this_property": ["Our DFT code, r²SCAN+rVV10 single point with Bader charges (16 atoms, 8×8×8 k-mesh, spin-polarised): 3.8 min on 16 vCPUs (Intel Xeon)."]}}